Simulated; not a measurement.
{"material": "amorphous Y₀.₉Ge₀.₁O₁.₅₅ on GaN", "family": "amorphous insulators on GaN and silicon carbide", "design": {"channel": "GaN", "host": "Y", "guest": "Ge", "share": 0.1, "nitrogen": 0}, "what": "one periodic stack of partly crystallised Y₀.₉Ge₀.₁O₁.₅₅ and GaN(0001), with two interfaces", "formula": "Ga120Y36Ge4H18N120O71", "method": "Quenched from the melt with the learned potential PET-MAD, and partly relaxed in r²SCAN with the channel's inner planes held. The barriers use this stack's line-up, HSE06 edges for the channel, and dielectric-dependent PBE0 edges for the vibrating glass. The channel is two mirrored halves, whose backs are capped with hydrogen and face each other across a gap.", "check_against_measurements": {"summary": "Barriers for holes were compared with 18 photoemission values from three groups, mostly of simple oxides on GaN. A change of insulator within one group's values was 0.63 eV off, against 1.03 eV for predicting no change, but among the metal oxides alone it was hardly better than predicting no change. Barriers for electrons failed the same check (1.6 eV off, no better than no change), and oxynitrides, the interface's own dipole and the other properties are unchecked.", "properties": {"barrier for holes": {"bar": "missed, with an error in a change of 0.63 eV, where 0.5 was allowed and predicting no change gives 1.03", "least_change_taken_as_resolved": "0.65 eV"}}, "failed": {"barrier for electrons": "an error in a change of 1.63 eV, against a bar of 0.50 and 1.60 for predicting no change"}}, "known_limit": "Against 12 measured cases on GaN and SiC, ten of this method's conduction edges were within about 0.8 eV, as often high as low. MgO's was about 3 eV too low, and that of an oxide of Al and Ti 1.5 eV too high. So a change in the barrier for electrons between insulators was no better than predicting none.", "caveats": ["By our own rule, a cell is partly crystallised if its cations' strongest Bragg peak is over half a perfect crystal's. Glassy ones have 0.15 to 0.4 of it, and some lie between.", "The hybrid's gaps of these glasses can miss those of real films by about 2 eV either way. Silica's is 9.9 eV against a measured 8.9 (Afanas'ev and Stesmans, 2000), and MgO's barriers on GaN are 2.3 eV for holes and 0.1 for electrons, against a measured 1.2 and 2.8 (Supardan and colleagues, 2019)."], "quench_ps": 13.8, "partly_crystallised": true, "strongest_bragg_peak_of_the_cations": 0.53, "barriers_ev": {"electrons": 1.313, "holes": 1.202}, "r2scan_gap_at_one_k_point_ev": 1.786, "largest_force_left_ev_angstrom": 0.27, "structure_from_learned_potential": {"lattice_angstrom": [[9.567, 5.524, 0.0], [-9.567, 5.524, 0.0], [0.0, 0.0, 45.979]], "sites_fractional": [["Ga", 0.005, 0.5076, 0.6123], ["Ga", 0.1617, 0.8372, 0.6133], ["Ga", 0.0017, 0.0095, 0.6098], ["Ga", 0.1733, 0.3426, 0.6118], ["Ga", 0.3366, 0.6776, 0.61], ["Ga", 0.3338, 0.1732, 0.6101], ["Ga", 0.5025, 0.5082, 0.6079], ["Ga", 0.669, 0.8359, 0.6087], ["Ga", 0.5031, 0.0053, 0.6113], ["Ga", 0.6698, 0.3391, 0.6119], ["Ga", 0.8351, 0.6729, 0.6092], ["Ga", 0.8296, 0.1671, 0.6102], ["N", 0.1672, 0.6745, 0.5969], ["N", 0.3331, 0.0027, 0.598], ["N", 0.1693, 0.1756, 0.5961], ["N", 0.3345, 0.508, 0.5962], ["N", 0.5042, 0.8411, 0.596], ["N", 0.5035, 0.3392, 0.5967], ["N", 0.67, 0.6707, 0.5948], ["N", 0.833, 0.0035, 0.5956], ["N", 0.6659, 0.172, 0.5964], ["N", 0.8371, 0.5056, 0.5973], ["N", 0.0001, 0.8402, 0.5966], ["N", 0.0017, 0.3375, 0.5982], ["Ga", 0.1663, 0.6679, 0.5544], ["Ga", 0.333, 0.9996, 0.5548], ["Ga", 0.1671, 0.1681, 0.5539], ["Ga", 0.3327, 0.5007, 0.5537], ["Ga", 0.5005, 0.8346, 0.5537], ["Ga", 0.5009, 0.3336, 0.554], ["Ga", 0.6675, 0.6673, 0.5529], ["Ga", 0.8334, 0.0005, 0.5535], ["Ga", 0.6663, 0.1671, 0.5541], ["Ga", 0.834, 0.5003, 0.5544], ["Ga", 0.0007, 0.8344, 0.554], ["Ga", 0.0005, 0.3341, 0.5548], ["N", 0.0, 0.5, 0.5398], ["N", 0.1667, 0.8333, 0.5398], ["N", 0.0, 0.0, 0.5398], ["N", 0.1667, 0.3333, 0.5398], ["N", 0.3333, 0.6667, 0.5398], ["N", 0.3333, 0.1667, 0.5398], ["N", 0.5, 0.5, 0.5398], ["N", 0.6667, 0.8333, 0.5398], ["N", 0.5, 0.0, 0.5398], ["N", 0.6667, 0.3333, 0.5398], ["N", 0.8333, 0.6667, 0.5398], ["N", 0.8333, 0.1667, 0.5398], ["Ga", 0.0, 0.5, 0.4972], ["Ga", 0.1667, 0.8333, 0.4972], ["Ga", 0.0, 0.0, 0.4972], ["Ga", 0.1667, 0.3333, 0.4972], ["Ga", 0.3333, 0.6667, 0.4972], ["Ga", 0.3333, 0.1667, 0.4972], ["Ga", 0.5, 0.5, 0.4972], ["Ga", 0.6667, 0.8333, 0.4972], ["Ga", 0.5, 0.0, 0.4972], ["Ga", 0.6667, 0.3333, 0.4972], ["Ga", 0.8333, 0.6667, 0.4972], ["Ga", 0.8333, 0.1667, 0.4972], ["N", 0.1667, 0.6667, 0.4833], ["N", 0.3333, 1.0, 0.4833], ["N", 0.1667, 0.1667, 0.4833], ["N", 0.3333, 0.5, 0.4833], ["N", 0.5, 0.8333, 0.4833], ["N", 0.5, 0.3333, 0.4833], ["N", 0.6667, 0.6667, 0.4833], ["N", 0.8333, 1.0, 0.4833], ["N", 0.6667, 0.1667, 0.4833], ["N", 0.8333, 0.5, 0.4833], ["N", 0.0, 0.8333, 0.4833], ["N", 1.0, 0.3333, 0.4833], ["Ga", 0.1667, 0.6667, 0.4408], ["Ga", 0.3333, 1.0, 0.4408], ["Ga", 0.1667, 0.1667, 0.4408], ["Ga", 0.3333, 0.5, 0.4408], ["Ga", 0.5, 0.8333, 0.4408], ["Ga", 0.5, 0.3333, 0.4408], ["Ga", 0.6667, 0.6667, 0.4408], ["Ga", 0.8333, 1.0, 0.4408], ["Ga", 0.6667, 0.1667, 0.4408], ["Ga", 0.8333, 0.5, 0.4408], ["Ga", 0.0, 0.8333, 0.4408], ["Ga", 1.0, 0.3333, 0.4408], ["N", 0.0, 0.5, 0.4268], ["N", 0.1667, 0.8333, 0.4268], ["N", 0.0, 0.0, 0.4268], ["N", 0.1667, 0.3333, 0.4268], ["N", 0.3333, 0.6667, 0.4268], ["N", 0.3333, 0.1667, 0.4268], ["N", 0.5, 0.5, 0.4268], ["N", 0.6667, 0.8333, 0.4268], ["N", 0.5, 0.0, 0.4268], ["N", 0.6667, 0.3333, 0.4268], ["N", 0.8333, 0.6667, 0.4268], ["N", 0.8333, 0.1667, 0.4268], ["Ga", 0.0, 0.5, 0.3843], ["Ga", 0.1667, 0.8333, 0.3843], ["Ga", 0.0, 0.0, 0.3843], ["Ga", 0.1667, 0.3333, 0.3843], ["Ga", 0.3333, 0.6667, 0.3843], ["Ga", 0.3333, 0.1667, 0.3843], ["Ga", 0.5, 0.5, 0.3843], ["Ga", 0.6667, 0.8333, 0.3843], ["Ga", 0.5, 0.0, 0.3843], ["Ga", 0.6667, 0.3333, 0.3843], ["Ga", 0.8333, 0.6667, 0.3843], ["Ga", 0.8333, 0.1667, 0.3843], ["N", 0.1667, 0.6667, 0.3704], ["N", 0.3333, 1.0, 0.3704], ["N", 0.1667, 0.1667, 0.3704], ["N", 0.3333, 0.5, 0.3704], ["N", 0.5, 0.8333, 0.3704], ["N", 0.5, 0.3333, 0.3704], ["N", 0.6667, 0.6667, 0.3704], ["N", 0.8333, 1.0, 0.3704], ["N", 0.6667, 0.1667, 0.3704], ["N", 0.8333, 0.5, 0.3704], ["N", 0.0, 0.8333, 0.3704], ["N", 1.0, 0.3333, 0.3704], ["H", 0.3333, 1.0, 0.3482], ["H", 0.1667, 0.1667, 0.3482], ["H", 0.3333, 0.5, 0.3482], ["H", 0.5, 0.8333, 0.3482], ["H", 0.6667, 0.6667, 0.3482], ["H", 0.6667, 0.1667, 0.3482], ["H", 0.8333, 0.5, 0.3482], ["H", 0.0, 0.8333, 0.3482], ["H", 1.0, 0.3333, 0.3482], ["Ga", 0.9987, 0.4924, 0.0], ["Ga", 0.1661, 0.8271, 0.0018], ["Ga", 0.9963, 0.9934, 0.9991], ["Ga", 0.1646, 0.3222, 0.9981], ["Ga", 0.3317, 0.6626, 0.0079], ["Ga", 0.3321, 0.1569, 0.9995], ["Ga", 0.4992, 0.4969, 0.9998], ["Ga", 0.6652, 0.8268, 0.0018], ["Ga", 0.5016, 0.9954, 0.9984], ["Ga", 0.6607, 0.3297, 0.9985], ["Ga", 0.8327, 0.662, 0.0021], ["Ga", 0.8321, 0.1662, 0.0002], ["N", 0.1634, 0.6584, 0.0157], ["N", 0.3345, 0.9939, 0.0142], ["N", 0.1663, 0.1582, 0.0134], ["N", 0.3314, 0.494, 0.0135], ["N", 0.4999, 0.8286, 0.0149], ["N", 0.4951, 0.3284, 0.0131], ["N", 0.6653, 0.6609, 0.0152], ["N", 0.8302, 0.9971, 0.0138], ["N", 0.6641, 0.1659, 0.0134], ["N", 0.8302, 0.4926, 0.0135], ["N", 0.9988, 0.829, 0.0144], ["N", 0.0019, 0.3282, 0.014], ["Ga", 0.1646, 0.6655, 0.0579], ["Ga", 0.3341, 0.9998, 0.0563], ["Ga", 0.1668, 0.1654, 0.0559], ["Ga", 0.3329, 0.497, 0.0569], ["Ga", 0.5016, 0.835, 0.0575], ["Ga", 0.4996, 0.3323, 0.056], ["Ga", 0.6665, 0.6658, 0.0571], ["Ga", 0.8338, 0.0004, 0.0563], ["Ga", 0.6665, 0.167, 0.0559], ["Ga", 0.8325, 0.4983, 0.0563], ["Ga", 0.9998, 0.8336, 0.0567], ["Ga", 0.0006, 0.3326, 0.0562], ["N", 0.0, 0.5, 0.0704], ["N", 0.1667, 0.8333, 0.0704], ["N", 0.0, 0.0, 0.0704], ["N", 0.1667, 0.3333, 0.0704], ["N", 0.3333, 0.6667, 0.0704], ["N", 0.3333, 0.1667, 0.0704], ["N", 0.5, 0.5, 0.0704], ["N", 0.6667, 0.8333, 0.0704], ["N", 0.5, 0.0, 0.0704], ["N", 0.6667, 0.3333, 0.0704], ["N", 0.8333, 0.6667, 0.0704], ["N", 0.8333, 0.1667, 0.0704], ["Ga", 0.0, 0.5, 0.113], ["Ga", 0.1667, 0.8333, 0.113], ["Ga", 0.0, 0.0, 0.113], ["Ga", 0.1667, 0.3333, 0.113], ["Ga", 0.3333, 0.6667, 0.113], ["Ga", 0.3333, 0.1667, 0.113], ["Ga", 0.5, 0.5, 0.113], ["Ga", 0.6667, 0.8333, 0.113], ["Ga", 0.5, 0.0, 0.113], ["Ga", 0.6667, 0.3333, 0.113], ["Ga", 0.8333, 0.6667, 0.113], ["Ga", 0.8333, 0.1667, 0.113], ["N", 0.1667, 0.6667, 0.1269], ["N", 0.3333, 1.0, 0.1269], ["N", 0.1667, 0.1667, 0.1269], ["N", 0.3333, 0.5, 0.1269], ["N", 0.5, 0.8333, 0.1269], ["N", 0.5, 0.3333, 0.1269], ["N", 0.6667, 0.6667, 0.1269], ["N", 0.8333, 1.0, 0.1269], ["N", 0.6667, 0.1667, 0.1269], ["N", 0.8333, 0.5, 0.1269], ["N", 0.0, 0.8333, 0.1269], ["N", 1.0, 0.3333, 0.1269], ["Ga", 0.1667, 0.6667, 0.1695], ["Ga", 0.3333, 1.0, 0.1695], ["Ga", 0.1667, 0.1667, 0.1695], ["Ga", 0.3333, 0.5, 0.1695], ["Ga", 0.5, 0.8333, 0.1695], ["Ga", 0.5, 0.3333, 0.1695], ["Ga", 0.6667, 0.6667, 0.1695], ["Ga", 0.8333, 1.0, 0.1695], ["Ga", 0.6667, 0.1667, 0.1695], ["Ga", 0.8333, 0.5, 0.1695], ["Ga", 0.0, 0.8333, 0.1695], ["Ga", 1.0, 0.3333, 0.1695], ["N", 0.0, 0.5, 0.1834], ["N", 0.1667, 0.8333, 0.1834], ["N", 0.0, 0.0, 0.1834], ["N", 0.1667, 0.3333, 0.1834], ["N", 0.3333, 0.6667, 0.1834], ["N", 0.3333, 0.1667, 0.1834], ["N", 0.5, 0.5, 0.1834], ["N", 0.6667, 0.8333, 0.1834], ["N", 0.5, 0.0, 0.1834], ["N", 0.6667, 0.3333, 0.1834], ["N", 0.8333, 0.6667, 0.1834], ["N", 0.8333, 0.1667, 0.1834], ["Ga", 0.0, 0.5, 0.2259], ["Ga", 0.1667, 0.8333, 0.2259], ["Ga", 0.0, 0.0, 0.2259], ["Ga", 0.1667, 0.3333, 0.2259], ["Ga", 0.3333, 0.6667, 0.2259], ["Ga", 0.3333, 0.1667, 0.2259], ["Ga", 0.5, 0.5, 0.2259], ["Ga", 0.6667, 0.8333, 0.2259], ["Ga", 0.5, 0.0, 0.2259], ["Ga", 0.6667, 0.3333, 0.2259], ["Ga", 0.8333, 0.6667, 0.2259], ["Ga", 0.8333, 0.1667, 0.2259], ["N", 0.1667, 0.6667, 0.2399], ["N", 0.3333, 1.0, 0.2399], ["N", 0.1667, 0.1667, 0.2399], ["N", 0.3333, 0.5, 0.2399], ["N", 0.5, 0.8333, 0.2399], ["N", 0.5, 0.3333, 0.2399], ["N", 0.6667, 0.6667, 0.2399], ["N", 0.8333, 1.0, 0.2399], ["N", 0.6667, 0.1667, 0.2399], ["N", 0.8333, 0.5, 0.2399], ["N", 0.0, 0.8333, 0.2399], ["N", 1.0, 0.3333, 0.2399], ["H", 0.3333, 1.0, 0.262], ["H", 0.1667, 0.1667, 0.262], ["H", 0.3333, 0.5, 0.262], ["H", 0.5, 0.8333, 0.262], ["H", 0.6667, 0.6667, 0.262], ["H", 0.6667, 0.1667, 0.262], ["H", 0.8333, 0.5, 0.262], ["H", 0.0, 0.8333, 0.262], ["H", 1.0, 0.3333, 0.262], ["O", 0.416, 0.6382, 0.7047], ["Y", 0.3615, 0.6766, 0.8761], ["O", 0.5099, 0.0096, 0.6526], ["Y", 0.409, 0.3569, 0.6791], ["O", 0.4817, 0.209, 0.7017], ["Y", 0.2074, 0.5486, 0.6778], ["O", 0.8943, 0.3681, 0.82], ["O", 0.8994, 0.3228, 0.6979], ["O", 0.6697, 0.8044, 0.9616], ["O", 0.38, 0.2576, 0.8289], ["O", 0.7396, 0.785, 0.699], ["O", 0.1914, 0.3648, 0.6533], ["Y", 0.6069, 0.822, 0.8105], ["O", 0.5425, 0.1647, 0.9107], ["O", 0.3447, 0.7052, 0.6494], ["O", 0.7119, 0.6969, 0.9101], ["Y", 0.9937, 0.6619, 0.9346], ["Y", 0.5209, 0.8328, 0.6796], ["O", 0.1671, 0.0919, 0.8771], ["O", 0.8765, 0.2077, 0.7638], ["O", 0.5118, 0.9725, 0.9602], ["Y", 0.5491, 0.3041, 0.744], ["O", 0.1442, 0.5755, 0.7236], ["O", 0.259, 0.338, 0.7158], ["O", 0.7017, 0.69, 0.8137], ["Y", 0.8082, 0.9938, 0.7408], ["O", 0.1822, 0.3169, 0.9592], ["O", 0.3554, 0.8845, 0.8822], ["Y", 0.8095, 0.0011, 0.9355], ["O", 0.819, 0.6531, 0.9612], ["O", 0.5207, 0.0635, 0.826], ["O", 0.6618, 0.8071, 0.6487], ["O", 0.4086, 0.7093, 0.7826], ["Y", 0.3418, 0.5298, 0.745], ["Y", 0.1525, 0.7797, 0.7261], ["Y", 0.6776, 0.179, 0.6802], ["O", 0.6383, 0.3316, 0.9566], ["O", 0.3824, 0.2985, 0.9128], ["Y", 0.3525, 0.081, 0.8008], ["O", 0.3536, 0.2324, 0.7687], ["Ge", 0.6662, 0.662, 0.6677], ["Y", 0.3373, 0.8905, 0.9312], ["O", 0.144, 0.4532, 0.7775], ["O", 0.3443, 0.1316, 0.9585], ["O", 0.9209, 0.8632, 0.8523], ["O", 0.0229, 0.5283, 0.6526], ["Y", 0.8517, 0.5124, 0.679], ["O", 0.9604, 0.6291, 0.7926], ["Y", 0.1532, 0.0999, 0.9273], ["Y", 0.0279, 0.2405, 0.7983], ["Y", 0.1967, 0.6678, 0.7969], ["O", 0.824, 0.678, 0.6512], ["O", 0.8079, 0.0648, 0.8255], ["Y", 0.1731, 0.136, 0.7386], ["O", 0.4791, 0.5313, 0.8516], ["O", 0.3344, 0.1854, 0.6499], ["O", 0.9821, 0.0703, 0.7105], ["Ge", 0.8352, 0.4923, 0.8148], ["O", 0.752, 0.1017, 0.8979], ["O", 0.086, 0.2707, 0.8447], ["O", 0.9823, 0.9893, 0.9597], ["O", 0.139, 0.8566, 0.6528], ["Y", 0.5675, 0.027, 0.8689], ["O", 0.8317, 0.8247, 0.7607], ["O", 0.1911, 0.6304, 0.8444], ["O", 0.216, 0.452, 0.8872], ["O", 0.5124, 0.5316, 0.6482], ["O", 1.0, 0.0358, 0.649], ["Y", 0.9486, 0.8451, 0.801], ["O", 0.8272, 0.1726, 0.9603], ["Y", 0.9497, 0.4054, 0.7416], ["O", 0.9963, 0.4898, 0.9604], ["O", 0.81, 0.1473, 0.6499], ["Y", 0.4719, 0.919, 0.7485], ["Y", 0.5134, 0.4514, 0.8057], ["O", 0.2952, 0.6763, 0.924], ["Y", 0.1486, 0.4544, 0.9313], ["O", 0.942, 0.6971, 0.7087], ["Ge", 0.4812, 0.2499, 0.934], ["Y", 0.0319, 0.4315, 0.861], ["Y", 0.3042, 0.3191, 0.8664], ["Y", 0.9399, 0.0669, 0.8641], ["O", 0.6713, 0.3841, 0.7981], ["O", 0.1619, 0.903, 0.8188], ["O", 0.5196, 0.5126, 0.9597], ["Y", 0.7439, 0.64, 0.7344], ["O", 0.6449, 0.0033, 0.7128], ["O", 0.5332, 0.5114, 0.758], ["O", 0.5725, 0.8299, 0.8588], ["O", 0.6897, 0.3459, 0.652], ["O", 0.5293, 0.1219, 0.7665], ["Y", 0.7025, 0.1629, 0.7973], ["Ge", 0.6695, 0.6562, 0.9462], ["Y", 0.978, 0.8852, 0.681], ["O", 0.1154, 0.8634, 0.9129], ["O", 0.9918, 0.1279, 0.9099], ["Y", 0.3291, 0.0122, 0.6745], ["O", 0.6517, 0.9596, 0.7749], ["O", 0.2588, 0.8526, 0.7675], ["Y", 0.7111, 0.6666, 0.8614], ["O", 0.9561, 0.4527, 0.9049], ["O", 0.1626, 0.793, 0.9635], ["O", 0.0509, 0.0713, 0.7808], ["O", 0.1721, 0.9788, 0.7101], ["Y", 0.9966, 0.2011, 0.6739], ["O", 0.8197, 0.546, 0.8499], ["Y", 0.1482, 0.898, 0.8655], ["O", 0.7751, 0.4426, 0.7349], ["O", 0.3547, 0.8658, 0.7056], ["O", 0.6342, 0.5183, 0.6933], ["Y", 0.7724, 0.2729, 0.9265]]}, "structure_after_r2scan": {"lattice_angstrom": [[9.567, 5.524, 0.0], [-9.567, 5.524, 0.0], [0.0, 0.0, 45.979]], "sites_fractional": [["Ga", 0.0027, 0.5049, 0.6114], ["Ga", 0.1596, 0.8344, 0.6129], ["Ga", 0.9996, 0.0058, 0.6101], ["Ga", 0.1706, 0.3398, 0.6119], ["Ga", 0.3344, 0.6748, 0.6098], ["Ga", 0.3319, 0.1692, 0.6101], ["Ga", 0.5006, 0.505, 0.6074], ["Ga", 0.6671, 0.8328, 0.6088], ["Ga", 0.5013, 0.002, 0.6117], ["Ga", 0.667, 0.3348, 0.6114], ["Ga", 0.833, 0.6701, 0.6089], ["Ga", 0.8273, 0.1641, 0.6102], ["N", 0.1658, 0.6725, 0.5966], ["N", 0.3319, 0.9997, 0.5979], ["N", 0.1673, 0.1729, 0.5964], ["N", 0.3322, 0.5052, 0.5962], ["N", 0.5028, 0.8385, 0.5961], ["N", 0.501, 0.3359, 0.5964], ["N", 0.6683, 0.6684, 0.5945], ["N", 0.8314, 0.0007, 0.5956], ["N", 0.6637, 0.1682, 0.5963], ["N", 0.8343, 0.5027, 0.597], ["N", 0.9981, 0.8376, 0.5963], ["N", 0.9996, 0.3345, 0.5979], ["Ga", 0.1662, 0.6679, 0.5543], ["Ga", 0.333, 0.9992, 0.5549], ["Ga", 0.1668, 0.1679, 0.5541], ["Ga", 0.3322, 0.5003, 0.5538], ["Ga", 0.5004, 0.8345, 0.5539], ["Ga", 0.5005, 0.3331, 0.554], ["Ga", 0.6674, 0.6673, 0.5528], ["Ga", 0.8333, 0.0002, 0.5537], ["Ga", 0.6659, 0.1665, 0.5541], ["Ga", 0.8336, 0.5, 0.5543], ["Ga", 0.0004, 0.8342, 0.554], ["Ga", 0.0003, 0.3336, 0.5548], ["N", 0.0, 0.5, 0.5398], ["N", 0.1667, 0.8333, 0.5398], ["N", 0.0, 0.0, 0.5398], ["N", 0.1667, 0.3333, 0.5398], ["N", 0.3333, 0.6667, 0.5398], ["N", 0.3333, 0.1667, 0.5398], ["N", 0.5, 0.5, 0.5398], ["N", 0.6667, 0.8333, 0.5398], ["N", 0.5, 0.0, 0.5398], ["N", 0.6667, 0.3333, 0.5398], ["N", 0.8333, 0.6667, 0.5398], ["N", 0.8333, 0.1667, 0.5398], ["Ga", 0.0, 0.5, 0.4972], ["Ga", 0.1667, 0.8333, 0.4972], ["Ga", 0.0, 0.0, 0.4972], ["Ga", 0.1667, 0.3333, 0.4972], ["Ga", 0.3333, 0.6667, 0.4972], ["Ga", 0.3333, 0.1667, 0.4972], ["Ga", 0.5, 0.5, 0.4972], ["Ga", 0.6667, 0.8333, 0.4972], ["Ga", 0.5, 0.0, 0.4972], ["Ga", 0.6667, 0.3333, 0.4972], ["Ga", 0.8333, 0.6667, 0.4972], ["Ga", 0.8333, 0.1667, 0.4972], ["N", 0.1667, 0.6667, 0.4833], ["N", 0.3333, 1.0, 0.4833], ["N", 0.1667, 0.1667, 0.4833], ["N", 0.3333, 0.5, 0.4833], ["N", 0.5, 0.8333, 0.4833], ["N", 0.5, 0.3333, 0.4833], ["N", 0.6667, 0.6667, 0.4833], ["N", 0.8333, 1.0, 0.4833], ["N", 0.6667, 0.1667, 0.4833], ["N", 0.8333, 0.5, 0.4833], ["N", 0.0, 0.8333, 0.4833], ["N", 1.0, 0.3333, 0.4833], ["Ga", 0.1667, 0.6667, 0.4408], ["Ga", 0.3333, 1.0, 0.4408], ["Ga", 0.1667, 0.1667, 0.4408], ["Ga", 0.3333, 0.5, 0.4408], ["Ga", 0.5, 0.8333, 0.4408], ["Ga", 0.5, 0.3333, 0.4408], ["Ga", 0.6667, 0.6667, 0.4408], ["Ga", 0.8333, 1.0, 0.4408], ["Ga", 0.6667, 0.1667, 0.4408], ["Ga", 0.8333, 0.5, 0.4408], ["Ga", 0.0, 0.8333, 0.4408], ["Ga", 1.0, 0.3333, 0.4408], ["N", 0.0, 0.5, 0.4268], ["N", 0.1667, 0.8333, 0.4268], ["N", 0.0, 0.0, 0.4268], ["N", 0.1667, 0.3333, 0.4268], ["N", 0.3333, 0.6667, 0.4268], ["N", 0.3333, 0.1667, 0.4268], ["N", 0.5, 0.5, 0.4268], ["N", 0.6667, 0.8333, 0.4268], ["N", 0.5, 0.0, 0.4268], ["N", 0.6667, 0.3333, 0.4268], ["N", 0.8333, 0.6667, 0.4268], ["N", 0.8333, 0.1667, 0.4268], ["Ga", 0.0, 0.5, 0.3843], ["Ga", 0.1667, 0.8333, 0.3843], ["Ga", 0.0, 0.0, 0.3843], ["Ga", 0.1667, 0.3333, 0.3843], ["Ga", 0.3333, 0.6667, 0.3843], ["Ga", 0.3333, 0.1667, 0.3843], ["Ga", 0.5, 0.5, 0.3843], ["Ga", 0.6667, 0.8333, 0.3843], ["Ga", 0.5, 0.0, 0.3843], ["Ga", 0.6667, 0.3333, 0.3843], ["Ga", 0.8333, 0.6667, 0.3843], ["Ga", 0.8333, 0.1667, 0.3843], ["N", 0.1667, 0.6667, 0.3704], ["N", 0.3333, 1.0, 0.3704], ["N", 0.1667, 0.1667, 0.3704], ["N", 0.3333, 0.5, 0.3704], ["N", 0.5, 0.8333, 0.3704], ["N", 0.5, 0.3333, 0.3704], ["N", 0.6667, 0.6667, 0.3704], ["N", 0.8333, 1.0, 0.3704], ["N", 0.6667, 0.1667, 0.3704], ["N", 0.8333, 0.5, 0.3704], ["N", 0.0, 0.8333, 0.3704], ["N", 1.0, 0.3333, 0.3704], ["H", 0.3333, 1.0, 0.3482], ["H", 0.1667, 0.1667, 0.3482], ["H", 0.3333, 0.5, 0.3482], ["H", 0.5, 0.8333, 0.3482], ["H", 0.6667, 0.6667, 0.3482], ["H", 0.6667, 0.1667, 0.3482], ["H", 0.8333, 0.5, 0.3482], ["H", 0.0, 0.8333, 0.3482], ["H", 1.0, 0.3333, 0.3482], ["Ga", 0.997, 0.4905, 0.9988], ["Ga", 0.163, 0.8267, 1.0], ["Ga", 0.0005, 0.9961, 0.9988], ["Ga", 0.1686, 0.3282, 0.9999], ["Ga", 0.3338, 0.6653, 0.0068], ["Ga", 0.3364, 0.1589, 0.9987], ["Ga", 0.4998, 0.4978, 0.9995], ["Ga", 0.6665, 0.8274, 0.0016], ["Ga", 0.5004, 0.9964, 0.9976], ["Ga", 0.6639, 0.3309, 0.9979], ["Ga", 0.8328, 0.6632, 0.0011], ["Ga", 0.8302, 0.163, 0.001], ["N", 0.1633, 0.6586, 0.0142], ["N", 0.3318, 0.9931, 0.0136], ["N", 0.1702, 0.1614, 0.0131], ["N", 0.3348, 0.4981, 0.0143], ["N", 0.5019, 0.8312, 0.0144], ["N", 0.498, 0.3299, 0.0127], ["N", 0.6659, 0.6613, 0.015], ["N", 0.8332, 0.9961, 0.0139], ["N", 0.6633, 0.1659, 0.0135], ["N", 0.832, 0.4947, 0.0131], ["N", 0.9981, 0.8301, 0.0141], ["N", 0.0013, 0.3279, 0.0139], ["Ga", 0.1645, 0.6656, 0.057], ["Ga", 0.3334, 0.9995, 0.0558], ["Ga", 0.1674, 0.1654, 0.0558], ["Ga", 0.3337, 0.4983, 0.0571], ["Ga", 0.5018, 0.8353, 0.0572], ["Ga", 0.4999, 0.3324, 0.0557], ["Ga", 0.6667, 0.6659, 0.0569], ["Ga", 0.8342, 1.0, 0.0563], ["Ga", 0.6657, 0.1669, 0.0559], ["Ga", 0.8326, 0.4986, 0.0559], ["Ga", 0.9997, 0.8335, 0.0563], ["Ga", 0.0003, 0.3328, 0.0562], ["N", 0.0, 0.5, 0.0704], ["N", 0.1667, 0.8333, 0.0704], ["N", 0.0, 0.0, 0.0704], ["N", 0.1667, 0.3333, 0.0704], ["N", 0.3333, 0.6667, 0.0704], ["N", 0.3333, 0.1667, 0.0704], ["N", 0.5, 0.5, 0.0704], ["N", 0.6667, 0.8333, 0.0704], ["N", 0.5, 0.0, 0.0704], ["N", 0.6667, 0.3333, 0.0704], ["N", 0.8333, 0.6667, 0.0704], ["N", 0.8333, 0.1667, 0.0704], ["Ga", 0.0, 0.5, 0.113], ["Ga", 0.1667, 0.8333, 0.113], ["Ga", 0.0, 0.0, 0.113], ["Ga", 0.1667, 0.3333, 0.113], ["Ga", 0.3333, 0.6667, 0.113], ["Ga", 0.3333, 0.1667, 0.113], ["Ga", 0.5, 0.5, 0.113], ["Ga", 0.6667, 0.8333, 0.113], ["Ga", 0.5, 0.0, 0.113], ["Ga", 0.6667, 0.3333, 0.113], ["Ga", 0.8333, 0.6667, 0.113], ["Ga", 0.8333, 0.1667, 0.113], ["N", 0.1667, 0.6667, 0.1269], ["N", 0.3333, 1.0, 0.1269], ["N", 0.1667, 0.1667, 0.1269], ["N", 0.3333, 0.5, 0.1269], ["N", 0.5, 0.8333, 0.1269], ["N", 0.5, 0.3333, 0.1269], ["N", 0.6667, 0.6667, 0.1269], ["N", 0.8333, 1.0, 0.1269], ["N", 0.6667, 0.1667, 0.1269], ["N", 0.8333, 0.5, 0.1269], ["N", 0.0, 0.8333, 0.1269], ["N", 1.0, 0.3333, 0.1269], ["Ga", 0.1667, 0.6667, 0.1695], ["Ga", 0.3333, 1.0, 0.1695], ["Ga", 0.1667, 0.1667, 0.1695], ["Ga", 0.3333, 0.5, 0.1695], ["Ga", 0.5, 0.8333, 0.1695], ["Ga", 0.5, 0.3333, 0.1695], ["Ga", 0.6667, 0.6667, 0.1695], ["Ga", 0.8333, 1.0, 0.1695], ["Ga", 0.6667, 0.1667, 0.1695], ["Ga", 0.8333, 0.5, 0.1695], ["Ga", 0.0, 0.8333, 0.1695], ["Ga", 1.0, 0.3333, 0.1695], ["N", 0.0, 0.5, 0.1834], ["N", 0.1667, 0.8333, 0.1834], ["N", 0.0, 0.0, 0.1834], ["N", 0.1667, 0.3333, 0.1834], ["N", 0.3333, 0.6667, 0.1834], ["N", 0.3333, 0.1667, 0.1834], ["N", 0.5, 0.5, 0.1834], ["N", 0.6667, 0.8333, 0.1834], ["N", 0.5, 0.0, 0.1834], ["N", 0.6667, 0.3333, 0.1834], ["N", 0.8333, 0.6667, 0.1834], ["N", 0.8333, 0.1667, 0.1834], ["Ga", 0.0, 0.5, 0.2259], ["Ga", 0.1667, 0.8333, 0.2259], ["Ga", 0.0, 0.0, 0.2259], ["Ga", 0.1667, 0.3333, 0.2259], ["Ga", 0.3333, 0.6667, 0.2259], ["Ga", 0.3333, 0.1667, 0.2259], ["Ga", 0.5, 0.5, 0.2259], ["Ga", 0.6667, 0.8333, 0.2259], ["Ga", 0.5, 0.0, 0.2259], ["Ga", 0.6667, 0.3333, 0.2259], ["Ga", 0.8333, 0.6667, 0.2259], ["Ga", 0.8333, 0.1667, 0.2259], ["N", 0.1667, 0.6667, 0.2399], ["N", 0.3333, 1.0, 0.2399], ["N", 0.1667, 0.1667, 0.2399], ["N", 0.3333, 0.5, 0.2399], ["N", 0.5, 0.8333, 0.2399], ["N", 0.5, 0.3333, 0.2399], ["N", 0.6667, 0.6667, 0.2399], ["N", 0.8333, 1.0, 0.2399], ["N", 0.6667, 0.1667, 0.2399], ["N", 0.8333, 0.5, 0.2399], ["N", 0.0, 0.8333, 0.2399], ["N", 1.0, 0.3333, 0.2399], ["H", 0.3333, 1.0, 0.262], ["H", 0.1667, 0.1667, 0.262], ["H", 0.3333, 0.5, 0.262], ["H", 0.5, 0.8333, 0.262], ["H", 0.6667, 0.6667, 0.262], ["H", 0.6667, 0.1667, 0.262], ["H", 0.8333, 0.5, 0.262], ["H", 0.0, 0.8333, 0.262], ["H", 1.0, 0.3333, 0.262], ["O", 0.4098, 0.6167, 0.702], ["Y", 0.3679, 0.6936, 0.8799], ["O", 0.5063, 0.0019, 0.6531], ["Y", 0.4087, 0.3489, 0.6786], ["O", 0.479, 0.1945, 0.7007], ["Y", 0.1978, 0.546, 0.6777], ["O", 0.9357, 0.4091, 0.8192], ["O", 0.9026, 0.3212, 0.6967], ["O", 0.6727, 0.8083, 0.9613], ["O", 0.3795, 0.2186, 0.8332], ["O", 0.7374, 0.7745, 0.6988], ["O", 0.1836, 0.3597, 0.6535], ["Y", 0.5507, 0.8079, 0.8113], ["O", 0.5772, 0.1906, 0.9076], ["O", 0.339, 0.6999, 0.6491], ["O", 0.706, 0.6955, 0.9092], ["Y", 0.9777, 0.6426, 0.9321], ["Y", 0.5151, 0.8217, 0.6799], ["O", 0.1535, 0.1069, 0.8856], ["O", 0.8642, 0.2093, 0.7653], ["O", 0.4897, 0.9714, 0.9594], ["Y", 0.5341, 0.2867, 0.7428], ["O", 0.1423, 0.5677, 0.7246], ["O", 0.2757, 0.3185, 0.7178], ["O", 0.7032, 0.748, 0.8131], ["Y", 0.812, 0.9884, 0.7435], ["O", 0.2032, 0.3417, 0.9612], ["O", 0.3825, 0.8987, 0.8849], ["Y", 0.8227, 0.9981, 0.9362], ["O", 0.816, 0.6559, 0.9604], ["O", 0.5058, 0.001, 0.8228], ["O", 0.6545, 0.7987, 0.6485], ["O", 0.398, 0.6996, 0.7756], ["Y", 0.3441, 0.5161, 0.7437], ["Y", 0.1413, 0.7681, 0.7291], ["Y", 0.6737, 0.1719, 0.6813], ["O", 0.6525, 0.3326, 0.9563], ["O", 0.4072, 0.3123, 0.912], ["Y", 0.3398, 0.0436, 0.8013], ["O", 0.3439, 0.2128, 0.773], ["Ge", 0.662, 0.6545, 0.6675], ["Y", 0.3167, 0.8827, 0.9305], ["O", 0.154, 0.4346, 0.7755], ["O", 0.3531, 0.1436, 0.957], ["O", 0.9149, 0.8958, 0.8555], ["O", 0.018, 0.525, 0.6512], ["Y", 0.8442, 0.5014, 0.678], ["O", 0.9623, 0.5916, 0.7771], ["Y", 0.1767, 0.1685, 0.9322], ["Y", 0.0212, 0.2464, 0.7997], ["Y", 0.1881, 0.6399, 0.7934], ["O", 0.8198, 0.672, 0.6505], ["O", 0.8096, 0.1191, 0.8341], ["Y", 0.1639, 0.1223, 0.7405], ["O", 0.4902, 0.51, 0.8451], ["O", 0.3316, 0.1756, 0.6498], ["O", 0.9802, 0.067, 0.7113], ["Ge", 0.8525, 0.5036, 0.8077], ["O", 0.755, 0.0749, 0.8991], ["O", 0.1043, 0.2796, 0.8447], ["O", 0.004, 0.0073, 0.9589], ["O", 0.1348, 0.8525, 0.6523], ["Y", 0.5852, 0.0319, 0.8682], ["O", 0.8532, 0.817, 0.757], ["O", 0.2298, 0.6361, 0.8403], ["O", 0.2398, 0.4646, 0.8874], ["O", 0.5108, 0.5229, 0.6473], ["O", 0.9941, 0.026, 0.6494], ["Y", 0.9262, 0.8535, 0.8018], ["O", 0.81, 0.1481, 0.9618], ["Y", 0.9397, 0.4028, 0.7412], ["O", 0.9826, 0.4698, 0.959], ["O", 0.8056, 0.1417, 0.6497], ["Y", 0.4697, 0.9087, 0.748], ["Y", 0.4985, 0.4035, 0.8053], ["O", 0.2842, 0.6746, 0.9259], ["Y", 0.1442, 0.451, 0.9301], ["O", 0.9399, 0.6828, 0.7076], ["Ge", 0.5003, 0.2539, 0.9327], ["Y", 0.061, 0.4473, 0.8599], ["Y", 0.3165, 0.3207, 0.8669], ["Y", 0.9388, 0.0976, 0.8689], ["O", 0.6817, 0.3693, 0.7973], ["O", 0.1339, 0.8977, 0.819], ["O", 0.5174, 0.5145, 0.9595], ["Y", 0.7427, 0.6246, 0.7338], ["O", 0.6433, 0.9925, 0.7133], ["O", 0.5345, 0.4934, 0.7588], ["O", 0.5761, 0.817, 0.8611], ["O", 0.6831, 0.3345, 0.6512], ["O", 0.5215, 0.1098, 0.7662], ["Y", 0.6941, 0.1556, 0.7972], ["Ge", 0.6661, 0.6564, 0.9454], ["Y", 0.9731, 0.8762, 0.6819], ["O", 0.1008, 0.8006, 0.9034], ["O", 0.0096, 0.2089, 0.9156], ["Y", 0.323, 0.0001, 0.6754], ["O", 0.6516, 0.9511, 0.7766], ["O", 0.2585, 0.8469, 0.7697], ["Y", 0.7009, 0.6922, 0.8582], ["O", 0.9587, 0.4534, 0.9017], ["O", 0.1375, 0.7914, 0.9617], ["O", 0.0169, 0.0689, 0.7794], ["O", 0.1659, 0.9671, 0.7114], ["Y", 0.9896, 0.1922, 0.674], ["O", 0.8398, 0.6095, 0.834], ["Y", 0.1217, 0.9166, 0.8655], ["O", 0.7541, 0.4159, 0.73], ["O", 0.3438, 0.8481, 0.7063], ["O", 0.6315, 0.5102, 0.6923], ["Y", 0.7935, 0.2683, 0.9263]]}, "definitions": "The barrier for holes is the channel's valence edge less the insulator's, and that for electrons is the insulator's conduction edge less the channel's. By our own rule, the glass's valence edge passes over one filled level for every 20 anions, which in oxides usually puts it 0.2 to 0.7 eV under the highest, and with nitrogen can put it further. Its conduction edge passes over up to as many empty levels that are spread over fewer than ten atoms.", "run_times": ["r²SCAN and HSE06 on the channel's crystal (4 atoms): 11 s on 16 vCPUs (Intel Xeon).", "melt, quench and vibrations of the glass with PET-MAD, 6 runs (102 atoms): 1,871 to 2,414 s each on 4 vCPUs (AMD EPYC).", "r²SCAN relaxation of the glass in the DFT code, 6 runs (102 atoms): 98 to 624 s each on 16 vCPUs (AMD EPYC, Intel Xeon).", "levels of the glass in the DFT code, once with HSE06 and twice with dielectric-dependent PBE0, 6 runs (102 atoms): 243 to 531 s each on 16 vCPUs (AMD EPYC, Intel Xeon).", "melt and quench of the insulator on the channel with PET-MAD, 10 runs (279 atoms): 704 to 1,268 s each on 16 vCPUs (AMD EPYC, Intel Xeon).", "r²SCAN relaxation of the stack in the DFT code, 10 runs (369 atoms): 360 to 1,029 s each on 16 vCPUs (Intel Xeon)."]}